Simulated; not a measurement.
{"formula": "C5H8BrIN2OS", "space_group": "P-1", "property": "Bader charges", "method": {"name": "r²SCAN+rVV10, with Bader's analysis of the density", "program": "our DFT code", "known_error": "In our tests on over 100 crystals, our DFT code's and VASP's mean charges of an element differed by 0.01 e in the median, and by about 0.3 e at most, in perchlorates, where our DFT code's match a calculation with all the electrons."}, "notes": ["Sites are numbered by element in the order of the structure's list, and are given only where an element's atoms differ by 0.05 e or more.", "A Bader charge is not an oxidation state: in a salt it's usually smaller, and in an alloy it also counts how the atoms share the space.", "Our own script averages the atoms' charges, and gives any maximum of the density on a bond between two like atoms of a non-metal or metalloid to those atoms.", "The values leave out spin–orbit coupling.", "The remaining notes are on the crystal's structure and ground state.", "In a crystal of molecules, the gap in r²SCAN+rVV10 was typically 35 to 45% narrower than by G₀W₀ in our tests."], "structure": {"cell": {"a": 7.684, "b": 8.584, "c": 9.356, "alpha": 61.73, "beta": 89.25, "gamma": 66.43}, "sites": [["C", "2i", 0.0584, 0.4547, 0.3038], ["C", "2i", 0.0754, 0.2108, 0.9614], ["C", "2i", 0.1028, 0.62, 0.1774], ["C", "2i", 0.2675, 0.5478, 0.0981], ["C", "2i", 0.357, 0.6846, 0.2199], ["H", "2i", 0.0094, 0.395, 0.2412], ["H", "2i", 0.0587, 0.4856, 0.6422], ["H", "2i", 0.0377, 0.0982, 0.0535], ["H", "2i", 0.1287, 0.2697, 0.022], ["H", "2i", 0.1129, 0.7678, 0.3136], ["H", "2i", 0.1897, 0.1452, 0.9086], ["H", "2i", 0.186, 0.3358, 0.4026], ["H", "2i", 0.468, 0.4249, 0.9208], ["O", "2i", 0.2731, 0.467, 0.0196], ["N", "2i", 0.1879, 0.6934, 0.257], ["N", "2i", 0.4076, 0.5965, 0.1268], ["S", "2i", 0.5009, 0.767, 0.2676], ["I", "2i", 0.3454, 0.8706, 0.474], ["Br", "2i", 0.2234, 0.9694, 0.7108]], "relaxed_in": "r²SCAN+rVV10", "starting_structure": "a measured one from the Crystallography Open Database"}, "values": {"mean_charges_e": {"C": 0.53, "H": 0.17, "O": -1.23, "N": -1.31, "S": 0.17, "I": 0.19, "Br": -0.52}, "charges_of_unlike_sites_e": {"C1": -0.03, "C2": -0.04, "C3": 0.36, "C4": 1.53, "C5": 0.83, "H1": 0.06, "H2": 0.03, "H3": 0.03, "H4": 0.08, "H5": 0.49, "H6": 0.05, "H7": 0.05, "H8": 0.55, "N1": -1.28, "N2": -1.34}, "mean_basin_volumes_Å3": {"C": 7.7, "H": 5.7, "O": 18.5, "N": 13.4, "S": 29.3, "I": 42.5, "Br": 39.5}}, "ground_state": {"method": "r²SCAN+rVV10", "program": "our DFT code", "energy_above_hull_meV_per_atom": 192, "magnetic_order": "none"}, "run_times": {"this_property": ["Our DFT code, r²SCAN+rVV10 single point with Bader charges (38 atoms, 80 k-points): 43 s on 16 vCPUs (Intel Xeon)."]}}